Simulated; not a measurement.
{"formula": "NaPbF5", "space_group": "C2/c", "property": "Bader charges", "method": {"name": "r²SCAN, with Bader's analysis of the density", "program": "our DFT code", "known_error": "In our tests on over 100 crystals, our DFT code's and VASP's mean charges of an element differed by 0.01 e in the median, and by about 0.3 e at most, in perchlorates, where our DFT code's match a calculation with all the electrons."}, "notes": ["A Bader charge is not an oxidation state: in a salt it's usually smaller, and in an alloy it also counts how the atoms share the space.", "Our own script averages the atoms' charges, and gives any maximum of the density on a bond between two like atoms of a non-metal or metalloid to those atoms.", "The values leave out spin–orbit coupling.", "The remaining notes are on the crystal's structure and ground state.", "The gap of a halide in r²SCAN is typically 25 to 35% too narrow, by our tests."], "structure": {"cell": {"a": 9.392, "b": 6.693, "c": 8.294, "beta": 116.49}, "sites": [["Na", "4e", 0, 0.4736, 0.25], ["Pb", "4a", 0, 0, 0], ["F", "4e", 0, 0.1001, 0.25], ["F", "8f", 0.0336, 0.2952, 0.9663], ["F", "8f", 0.2374, 0.0485, 0.6326]], "relaxed_in": "r²SCAN", "starting_structure": "a calculated one from the Alexandria database"}, "values": {"mean_charges_e": {"Na": 0.92, "Pb": 2.52, "F": -0.69}, "mean_basin_volumes_Å3": {"Na": 8.7, "Pb": 13.3, "F": 18.0}}, "ground_state": {"method": "r²SCAN", "program": "our DFT code", "energy_above_hull_meV_per_atom": 21, "magnetic_order": "none"}, "notes_on_the_results": {"notes": ["The basins leave out 4% of the cell, where the density is under 0.001 electrons per bohr³."]}, "run_times": {"this_property": ["Our DFT code, r²SCAN single point with Bader charges (14 atoms, 189 k-points): 13 s on 16 vCPUs (Intel Xeon)."]}}